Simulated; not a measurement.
{"formula": "EuFe4Sb12", "space_group": "Im-3", "property": "magnetic ground state among collinear orders", "method": {"name": "r²SCAN", "program": "dft", "known_error": "On metals of V to Ni other than oxides and halides in our tests, it told rightly whether a magnet has a net moment or is an antiferromagnet in 82 of 96, made strong magnets' net moments 14% too large on average, and gave moments to 13 of 22 that have no magnetic order. Its competing phases and elements may have used any of our builds. Put on one zero, their energies agreed within 0.13 meV per atom in nine of ten, but about one magnetic run in fifty ended in another state."}, "notes": ["The moments are spins alone, and a site's is that within a sphere whose radius is about 0.4 of its atom's shortest bond.", "The values with spin–orbit coupling rest on a further run, with no atom moved and the spins started along c. All the others leave it out.", "r²SCAN puts Eu's filled 4f levels too high, which narrows the gap of a compound of divalent Eu or closes it, and its volume can be 5% too small. r²SCAN puts the magnetic metals Cr, Fe and Co too low in energy beside many of their compounds, so one that has been made can seem unstable, most of all where that element is among its competing phases.", "Plain r²SCAN's moments in the antiferromagnetic metals that we tested were about right where the measured ones are large, but 1 to 2 μB too high where those are about 2 μB or less. Plain r²SCAN also gives moments, small or large, to many metals that have no magnetic order."], "caution": "Some of these results are doubtful; see the notes after them.", "structure": {"cell": {"a": 9.2}, "sites": [["Eu", "2a", 0, 0, 0], ["Fe", "8c", 0.25, 0.25, 0.25], ["Sb", "24g", 0, 0.1604, 0.3368]], "relaxed_in": "r²SCAN", "starting_structure": "a calculated one from the Open Quantum Materials Database"}, "values": {"magnetic_order": "antiferromagnetic", "kind_of_order_is_decided_in_this_method": false, "net_moment_μB_per_formula_unit": 0.0, "site_moments_μB": {"Eu": [6.89, -6.89], "Fe": [1.4, -1.4]}, "with_spin_orbit": {"sizes_of_spin_moments_μB": {"Eu": 6.85, "Fe": 1.4}}, "without_it_on_the_same_k_points": {"sizes_of_spin_moments_μB": {"Eu": 6.89, "Fe": 1.4}}, "list_of_orders": [{"order": "the ground state's order (spins opposed in all of the Fe–Fe pairs at 4.58 Å and half of the Eu–Fe pairs at 3.97 Å)", "energy_meV_per_magnetic_atom": -46}, {"order": "spins opposed in half of the Fe–Fe pairs at 4.58 Å and 3/4 of the Eu–Fe pairs at 3.97 Å (0.8 to 1.2 μB on Fe)", "energy_meV_per_magnetic_atom": -44}, {"order": "Eu opposed to Fe (spins opposed in none of the Fe–Fe pairs at 4.58 Å and all of the Eu–Fe pairs at 3.97 Å) (0.8 μB on Fe)", "energy_meV_per_magnetic_atom": -40}, {"order": "parallel spins (0.8 μB on Fe)", "energy_meV_per_magnetic_atom": 0}]}, "measured": ["Measured: saturation moment per atom 0.251 μB (filled skutterudite, 2 K, at 6 T)."], "ground_state": {"method": "r²SCAN", "program": "dft", "energy_above_hull_meV_per_atom": 40}, "notes_on_the_results": {"notes": ["By their coarse meshes of k-points, the list's energies can be several meV off.", "The magnetic order is undecided, since the lowest states are too close to rank with confidence. One of them has a net moment of 5.0 μB per formula unit, and the values are for another. Fe spins are opposed in all of the Fe–Fe pairs at 4.60 Å and in none at 6.51 Å. Eu spins are opposed in all of the Eu–Eu pairs at 7.97 Å and in none at 9.20 Å. The spins form (111) layers 1.3 Å apart, two up and two down.", "This is the lowest state found from 14 collinear starts. The list's distances and energies, per Eu or Fe atom, are from rougher runs with fewer k-points, on the structure relaxed from parallel spins. With the two compared states relaxed and with the full k-points, this state lies 51 meV per Eu or Fe atom below parallel spins. The list leaves out further states, from −32 up."]}}